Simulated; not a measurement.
{"defect": "a vacancy of O", "passivant": "Cl", "place": "0.3 Å into the amorphous SiO₂ from interface 1, amorphous InGaZnO₄ under amorphous SiO₂", "stack": "amorphous SiO₂ on amorphous InGaZnO₄", "series": ["the passivants of one O vacancy (at O207, a vacancy of O) in a stack of amorphous SiO₂ on amorphous InGaZnO₄, by the passivant", "Cl at the O vacancy of amorphous SiO₂ in a stack of amorphous SiO₂ on amorphous InGaZnO₄, by its depth at interface 1, amorphous InGaZnO₄ under amorphous SiO₂"], "model": "The clean cell has 245 atoms and is 11.0 × 11.0 Å in the plane. It repeats 14 Å of amorphous InGaZnO₄ and 12 Å of amorphous SiO₂, with no vacuum. The periodic stack has 14 Å of amorphous InGaZnO₄ and 12 Å of amorphous SiO₂, with two abrupt interfaces and no hydrogen. Both glasses were melted and quenched together, with walls to keep their cations from mixing, on the learned potential NEP89, and then annealed on the learned potential PET-MAD, while a restraint kept the layers from polarising along the normal. This one was chosen from 8 that r²SCAN relaxed, by their energies, gaps, built-in fields and odd coordinations. r²SCAN aged it by keeping whichever of 644 local disturbances lowered it, and relaxed its atoms and its period at a fixed area. The disorder of so small a cell leaves a built-in field of about 0.6 V/nm in the amorphous SiO₂, in r²SCAN. It is one model of many possible local structures.", "method": "Plane-wave PAW DFT in our DFT code, with waves that fade out about a cutoff of 510 eV and end at 561, the one k-point (¼, ¼, ¼) and 0.01 eV of Gaussian smearing. The meta-GGA r²SCAN and the screened hybrid HSE06 each relaxed all the atoms, at a fixed lattice. The learned potential PET-MAD, which knows no charge, relaxed 90 starts of the bare defect and 50 with the passivant, and proposed their forms. Rough neutral single points, and then the relaxed states' orbitals, suggested which charges could be stable with the Fermi level between about -0.4 and 4.2 eV on HSE06's scale below. No charge past ±4 was tried, nor past ±2 in a cell that differs from the clean one only by an O atom or an added H. r²SCAN relaxed the likeliest forms, and any that were built by rule, with the charge +2, +1 or 0 when bare and +1 or 0 with the passivant. In each charge that the bare defect or the passivated one held, it also relaxed any new form among the lowest two that another learned potential found from those forms and 32 or more distortions. For the bare and the passivated defect that search had two rounds, whose starts and forms are counted together, repeats included. The second had more and other distortions, and handed up to twice as many forms to r²SCAN. HSE06 relaxed the lowest of them, and further starts. Each charge's lowest state was then solved again with a free spin and a search for lower electronic states. A charge counts only if it stays at the defect, and its periodic images are removed by this study's own solution of Komsa and Pasquarello's model for layered dielectrics. The single points are only of the charges that HSE06 holds. So small a cell can't show a shallow level. A layer's band edges are calculated apart, in the same functional on a k-mesh, and lined up by the potential at its inner atoms. They are the bulk material's, and lack a thin layer's confinement, though a monolayer's are those of the lone sheet. A crystal's have r²SCAN's shift from spin–orbit coupling, which nothing else has, and a glass's lie in the tails of its bands. No energy has vibrations or temperature.", "known_errors": "Against 10 measured activation energies of H₂'s reaction with dangling bonds and of the H's loss, with zero-point terms, HSE06 was 0.35 eV off on average (16% of their size). That missed our marks, but beat predicting no change between like cases. The others' mean misses were: HISS 0.36 eV (17%), r²SCAN 0.39 eV (18%). At the Si and Ge of a channel, its barriers counted from H₂ in the gas were on average 0.33 eV too low (21%), and its energies to free an H atom 0.48 eV too high (18%). Some of the measured barriers count from H₂ dissolved in the oxide, which could move that first error by 0.1 eV (6%) either way. Those are all in Si, SiGe, SiC or SiO₂, and no other material's, passivant's or step's energy was checked. r²SCAN's anharmonic X–H stretches were on average 2.6% from 12 measured ones, some of them on free surfaces. That failed our check, as it did no better between like cases than predicting no change. Against 10 measured levels of dangling bonds at Si and SiC under SiO₂, HSE06 was 0.58 eV off on average (28% of the gap). That failed our check, as it did no better between like cases than predicting no change. On Si its +1/0 levels were on average 0.31 eV too low (28%), and its 0/−1 levels 0.13 eV too high (12%). On SiC those of a C adatom over a second-layer C, which may not be the measured centre, were 2.01 eV too high (62%). Against 46 measured levels of main-group defects in bulk crystals, placed in the middle of such stacks' channels, HSE06 gave a value for 43, and was 0.13 eV off on average (7% of the gap). That missed our marks, but beat predicting no change between like cases. Against 24 measured levels of transition metals placed likewise, HSE06 was 0.18 eV off on average (13% of the gap). That passed our check. Against 9 measured levels in insulators, which are less surely assigned, HSE06 gave a value for 7, and was 0.54 eV off on average (8% of the insulator's calculated gap), mostly too low. That missed our marks, but beat predicting no change between like cases. Against 36 measured valence offsets at insulators, HSE06 was 0.73 eV off on average (36% of their size), mostly too low. That missed our marks, but beat predicting no change between like cases. HSE06's isotropic hyperfine couplings were a median of 22% from 9 measured ones. That missed our marks, but beat predicting no change between like cases. This stack's HSE06 barrier for holes from amorphous InGaZnO₄ into amorphous SiO₂, as a mean over its interfaces, is 0.81 eV (51%) under one laboratory's measurement. A 4×4 k-mesh moved r²SCAN's formation energies of seven defects by up to 0.03 eV (about 1%) in a stack on Si that is 12 Å wide, and a Si vacancy's by 0.18 eV (about 5%) in one of 11 Å. The search for forms had one round unless the method says two, and it can miss a lower one, above all in a glass. After one round, a harder search put some charge over 0.1 eV lower in r²SCAN in 18 of 70 random defects, by 0.55 eV on average (19% of those formation energies) and up to 1.3. After two, a third round did so in 8 of 50 others, by 0.47 eV on average (23% of those formation energies) and up to 1.0. A state with fewer than two unpaired electrons had our DFT code's light search for lower electronic states, and its standard one lowered none of 180 such states. In 139 defects, VASP's r²SCAN levels on the same structures differed by 0.02 eV on average (0.8% of the first layer's HSE06 gap). In 73 cases drawn at random, a wider search from another seed found a passivated form over 0.1 eV lower in r²SCAN for 21, by up to 3.44 eV (74% of its binding energy). In 69 cases, VASP's r²SCAN binding energy on the same structures differed by 0.03 eV on average (0.5%).", "notes": ["Bare: In r²SCAN charge +2 lies 1.06 eV lower, by its relaxation alone, once the defect has moved to a site nearby, which isn't counted here.", "Bare: The defect may have further levels in its own layer's wider gap, since a charge whose orbital lies in the bands of amorphous InGaZnO₄ can't be kept on it here.", "Bare: At a level outside the gap of amorphous InGaZnO₄, one of the two charges would in time give its carrier to those bands. It stays at the defect here, since this thin cell's gap is wider or its own atoms hold it.", "With the passivant: Other charges were tried only in r²SCAN, which gave none that HSE06 took up. This cell can't show a shallow level.", "With the passivant: The defect may have further levels in its own layer's wider gap, since a charge whose orbital lies in the bands of amorphous InGaZnO₄ can't be kept on it here."], "conventions": "Edges, levels and orbitals count from each functional's own valence edge of amorphous InGaZnO₄, where that layer comes nearest to the bare defect. A built-in field makes that edge vary with depth, which moves any energy that changes the charge. A binding energy is what it takes to remove the passivant, and a reaction energy is negative where passivation gives energy off. An energy at an edge or at mid-gap has the Fermi level there in amorphous InGaZnO₄, and each defect in its lowest held charge. Atoms keep their numbers in the clean stack, added ones follow those, and z runs across the layers. Each near atom is at its periodic image nearest the defect, so a bond may cross the cell's edge. An IAO charge is an atom's charge in our DFT code's intrinsic atomic orbitals.", "band_edges_eV": {"HSE06": {"amorphous InGaZnO₄": {"valence": 0.0, "conduction": 2.62}, "amorphous SiO₂": {"valence": -0.4, "conduction": 7.07}}, "HISS": {"amorphous InGaZnO₄": {"valence": 0.0, "conduction": 3.55}, "amorphous SiO₂": {"valence": -0.53, "conduction": 8.01}}, "TASK": {"amorphous InGaZnO₄": {"valence": 0.0, "conduction": 2.47}, "amorphous SiO₂": {"valence": -0.6, "conduction": 7.9}}, "r²SCAN": {"amorphous InGaZnO₄": {"valence": 0.0, "conduction": 1.51}, "amorphous SiO₂": {"valence": -0.42, "conduction": 5.95}}}, "binding_energy_eV": {"against a free Cl atom": {"with both in charge +1": {"HSE06": 3.44, "HISS": 3.53, "r²SCAN": 3.67}, "at the valence edge": {"r²SCAN": 1.77}, "at mid-gap": {"HSE06": 1.76, "HISS": 1.69, "r²SCAN": 2.53}, "at the conduction edge": {"HSE06": 3.07, "HISS": 3.0, "r²SCAN": 3.28}}}, "effect on the gap of amorphous InGaZnO₄": {"bare, it has the charge +2 across the gap, as a fixed charge or an ionised donor; with the passivant, it has the charge +1 across the gap, as a fixed charge or an ionised donor": ["HSE06", "r²SCAN"], "bare, it has a deep level in the gap; with the passivant, it has the charge +1 across the gap, as a fixed charge or an ionised donor": ["HISS"]}, "lowest_held_charges_as_the_Fermi_level_rises_through_that_gap": {"bare": {"HSE06": ["+2"], "HISS": ["+2", "0"], "TASK": ["+2", "0"], "r²SCAN": ["+2"]}, "passivated": {"HSE06": ["+1"], "HISS": ["+1"], "r²SCAN": ["+1"]}}, "charge_transition_levels_eV": {"bare": {"+2/+1, which are never the lowest together in HSE06": {"HSE06": 2.99, "HISS": 3.62, "TASK": 2.24, "r²SCAN": 1.89}, "+2/0": {"HSE06": 2.69, "HISS": 3.32, "TASK": 1.91, "r²SCAN": 1.68}, "+1/0, which are never the lowest together in HSE06": {"HSE06": 2.39, "HISS": 3.02, "TASK": 1.57, "r²SCAN": 1.47}}, "passivated": "No deep level was found."}, "agreement_of_the_functionals": {"spread_of_the_binding_energy_at_mid-gap": "0.84 eV, or 48% of HSE06's binding energy", "all_give_the_reaction_with_the_elements_one_sign": true, "all_give_one_effect_on_the_gap": false}, "bare_at_mid-gap_in_HSE06": [{"charge": "+2", "net_spin_moment_mu_B": 0, "atoms": [{"atom": "Si151", "bonds_angstrom": {"O184": 1.547, "O244": 1.551, "O230": 1.57}, "bond_angles_degrees": [114.9, 120.4, 124.0], "iao_charge": 1.82, "iao_charge_in_the_clean_stack": 1.76}, {"atom": "Zn53", "bonds_angstrom": {"O83": 1.908, "O243": 1.942, "O85": 1.995, "O196": 2.023}, "bond_angles_degrees": [79.5, 85.9, 109.1, 112.4, 126.9, 143.0], "iao_charge": 1.53, "iao_charge_in_the_clean_stack": 1.53}, {"atom": "In28", "bonds_angstrom": {"O131": 1.981, "O196": 2.074, "O223": 2.173, "O127": 2.199, "O136": 2.221}, "iao_charge": 1.29, "iao_charge_in_the_clean_stack": 1.3}, {"atom": "In25", "bonds_angstrom": {"O83": 2.005, "O202": 2.092, "O123": 2.096, "O188": 2.132, "O203": 2.169}, "iao_charge": 1.25, "iao_charge_in_the_clean_stack": 1.19}, {"atom": "O184", "bonds_angstrom": {"Si151": 1.547, "Zn52": 1.99}, "bond_angles_degrees": [118.2], "iao_charge": -0.98, "iao_charge_in_the_clean_stack": -1.01}, {"atom": "In26", "bonds_angstrom": {"O226": 2.003, "O220": 2.021, "O136": 2.099, "O79": 2.127, "O234": 2.484}, "iao_charge": 1.24, "iao_charge_in_the_clean_stack": 1.23}, {"atom": "O196", "bonds_angstrom": {"Ga18": 1.866, "Zn53": 2.023, "In28": 2.074}, "bond_angles_degrees": [94.5, 109.3, 139.7], "iao_charge": -0.95, "iao_charge_in_the_clean_stack": -0.86}], "distances_across_the_defect_angstrom": {"Zn53–In28": 3.34, "Si151–Zn53": 3.67, "Si151–In28": 4.81}, "new_bonds_angstrom": {"In26–O234": 2.48, "In28–O127": 2.2, "Zn53–O196": 2.02}, "broken_bonds_angstrom": {"In25–O184": 2.98, "In26–O196": 3.21}, "largest_move_of_a_host_atom_angstrom": {"within 5 Å": 0.93, "beyond": 0.34}, "included_correction_for_periodic_images_eV": 0.3}], "passivated_in_HSE06": [{"charge": "+1", "net_spin_moment_mu_B": 0, "atoms": [{"atom": "Cl246", "bonds_angstrom": {"Si151": 2.115, "Zn53": 2.365, "In28": 2.675}, "bond_angles_degrees": [93.4, 110.5, 153.3], "iao_charge": -0.24}, {"atom": "In25", "bonds_angstrom": {"O83": 2.037, "O202": 2.051, "O188": 2.114, "O123": 2.129, "O203": 2.172}, "iao_charge": 1.2, "iao_charge_in_the_clean_stack": 1.19}, {"atom": "O184", "bonds_angstrom": {"Si151": 1.585, "Zn52": 1.972}, "bond_angles_degrees": [119.3], "iao_charge": -1.03, "iao_charge_in_the_clean_stack": -1.01}, {"atom": "Zn54", "bonds_angstrom": {"O62": 1.982, "O205": 2.002, "O224": 2.104, "O108": 2.219}, "bond_angles_degrees": [78.6, 101.3, 107.0, 110.5, 115.7, 141.0], "iao_charge": 1.52, "iao_charge_in_the_clean_stack": 1.52}, {"atom": "O61", "bonds_angstrom": {"Ga14": 1.819, "Ga11": 1.821}, "bond_angles_degrees": [130.4], "iao_charge": -0.88, "iao_charge_in_the_clean_stack": -0.92}], "new_bonds_angstrom": {"In28–O127": 2.31, "In28–Cl246": 2.67, "Zn53–Cl246": 2.36, "Zn54–O108": 2.22, "Si151–Cl246": 2.11}, "broken_bonds_angstrom": {"In25–O184": 2.79, "Zn54–O61": 2.85}, "largest_move_of_a_host_atom_angstrom": {"within 5 Å": 0.6, "beyond": 0.56}, "included_correction_for_periodic_images_eV": 0.05, "near_atoms_angstrom": {"Cl246": [0.0, 0.0, 0.0], "Si151": [-1.89, -0.22, 0.92], "Zn53": [-0.87, 1.21, -1.83], "In28": [2.52, -0.75, -0.49], "O131": [2.16, -0.94, 1.46], "O244": [-2.06, 1.32, 1.32], "O230": [-1.49, -1.25, 2.07], "O243": [-0.85, 2.76, -0.66], "O223": [2.5, 1.35, -1.02], "O196": [1.43, -1.22, -2.36], "O184": [-2.94, -0.71, -0.17], "O64": [-1.03, -2.72, -0.96], "Si174": [-1.31, 2.7, 0.88], "O83": [-1.18, -0.37, -2.87], "Ga18": [-0.26, -1.93, -2.49], "O116": [0.01, 2.85, 1.77], "O85": [0.4, 2.16, -3.06], "Zn52": [-3.0, -2.62, -0.65], "O123": [-3.16, 1.69, -1.9], "In25": [-3.21, -0.2, -2.89], "Ga14": [-3.07, 3.0, -3.24], "O188": [-3.33, -2.13, -3.73], "O202": [-5.07, -0.36, -2.04], "O203": [-4.4, 0.42, -4.6], "O61": [-4.79, 3.08, -3.84], "Ga11": [4.75, 3.91, -3.13], "O205": [4.38, 4.77, -4.96], "O224": [-4.49, 2.11, -6.79], "O108": [3.17, 3.59, -7.04], "Zn54": [5.3, 3.79, -6.45], "O62": [-4.79, 5.15, -7.57]}}], "higher_forms_with_the_passivant": {"charge +1": {"r²SCAN": [{"eV_higher": 0.03, "net_spin_moment_mu_B": 0, "new_bonds_angstrom": {"In28–O127": 2.29, "In28–Cl246": 2.66, "Zn53–Cl246": 2.32, "Si151–Cl246": 2.13}}]}}, "charges_tried_and_not_held_with_the_passivant": {"r²SCAN": {"0": "an electron lay in the stack's own empty states, wholly or in part"}}, "run_times": ["r²SCAN relaxation in our DFT code, 29 runs (244 to 245 atoms): 102 to 817 s each on 16 vCPUs (AMD EPYC, Intel Xeon).", "search of the defect's forms with the learned potential PET-MAD, 4 runs (244 to 245 atoms): 173 to 809 s each on 16 vCPUs (AMD EPYC, Intel Xeon).", "r²SCAN single point with a search for lower states in our DFT code, 5 runs (244 to 245 atoms): 126 to 567 s each on 16 vCPUs (AMD EPYC, Intel Xeon).", "r²SCAN rough single points on the proposed forms in our DFT code, 11 runs (244 to 245 atoms): 64 to 350 s each on 16 vCPUs (AMD EPYC, AMD EPYC 9755, Intel Xeon, Intel Xeon Platinum 8375C).", "relaxations with a learned potential, and not DFT, 8 runs (244 to 245 atoms): 4 to 16 s each on one shared H100.", "HSE06 relaxation in our DFT code, 4 runs (244 to 245 atoms): 20 to 28 s each on one H200.", "HSE06 single point with a search for lower states in our DFT code, 4 runs (244 to 245 atoms): 34 to 73 s each on one H200.", "HSE06 relaxation in our DFT code, 2 runs (244 atoms): 17 to 27 s each on one H100.", "HISS single point with a search for lower states in our DFT code, 4 runs (244 to 245 atoms): 54 to 74 s each on one H200.", "TASK single point with a search for lower states in our DFT code, 4 runs (244 to 245 atoms): 119 to 332 s each on 16 vCPUs (AMD EPYC).", "HSE06 relaxation in our DFT code, 2 runs (245 atoms): 562 to 712 s each on 16 vCPUs (Intel Xeon, Intel Xeon 6975P-C).", "HSE06 single point with a search for lower states in our DFT code (245 atoms): 2,276 s on 32 vCPUs (Intel Xeon).", "HISS single point with a search for lower states in our DFT code (245 atoms): 1,458 s on 32 vCPUs (AMD EPYC 9755)."]}